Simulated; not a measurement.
{"formula": "LuNiC2", "space_group": "Amm2", "property": "sound speeds, the Debye temperature, and rough estimates of the thermal conductivity", "method": {"name": "Christoffel's equation for sound, starting from the crystal as relaxed in r²SCAN+rVV10", "program": "dft", "run_in": "r²SCAN+rVV10", "by_quantity": ["Debye temperature, longitudinal speed of sound, transverse speed of sound: r²SCAN+rVV10, from the elastic constants"], "in_general": "The elastic constants, from strained cells in the ground state's own method, give the speeds and the Debye temperature. Cahill's model gives the conductivity of a glass, and Slack's formula a rough one for the crystal, with no scattering calculated and the anharmonicity guessed from Poisson's ratio. In our test on 51 measured crystals, with r²SCAN's elastic constants, Slack's was typically off by a factor of 2.6, either way. The ground state's own program gives the stresses. Our own scripts fit the elastic constants to them, and apply the published formulas."}, "structure": {"cell": {"a": 3.44, "b": 4.448, "c": 5.91}, "sites": [["Lu", "2a", 0, 0, 0], ["Ni", "2b", 0.5, 0, 0.3909], ["C", "4e", 0.5, 0.1543, 0.7001]], "relaxed_in": "r²SCAN+rVV10", "starting_structure": "a calculated one from the Materials Project"}, "values": {"longitudinal_sound_speed_of_a_polycrystal_in_km/s": 5.94, "shear_sound_speed_of_a_polycrystal_in_km/s": 3.45, "Debye_mean_of_the_sound_speeds_in_km/s": 3.8, "highest_sound_speed_in_any_direction_in_km/s": 6.97, "lowest_sound_speed_in_any_direction_in_km/s": 3.12, "acoustic_impedance_of_a_polycrystal_in_MRayl": 56.2, "Debye_temperature_from_the_elastic_constants_in_K": 503, "least_lattice_thermal_conductivity_at_300_K_by_Cahill's_model_in_W/(m_K)": 1.2, "lattice_thermal_conductivity_at_300_K_by_Slack's_formula_in_W/(m_K)": null}, "notes_on_the_results": {"notes": ["Sound, from the elastic constants by the DFT code's r²SCAN+rVV10: in a polycrystal 5.94 km/s lengthwise and 3.45 in shear, from a bulk modulus of 183 GPa, a shear modulus of 113 GPa and a density of 9.46 g/cm³. Its acoustic impedance is 56.2 MRayl.", "The three waves' speeds in km/s are 5.05, 3.22 and 3.12 along a; 6.88, 3.98 and 3.12 along b; 6.34, 3.98 and 3.22 along c. Over all directions they range from 3.12 to 6.97.", "Debye temperature: 503 K, from a mean speed of 3.80 km/s, which is over the single crystal's directions and weights the slowest waves most.", "Cahill's model gives 1.20 W/(m K) at 300 K for the conductivity that its lattice would have as a glass, which is roughly the least that it could have.", "In r²SCAN+rVV10 it is a metal, whose electrons carry and scatter heat, so Slack's estimate is left out."]}, "run_times": {"this_calculation": ["r²SCAN+rVV10 relaxation in a fixed cell for the elastic constants, 6 runs (4 atoms, 8,400 k-points): from 2.6 min (6 steps) to 5.8 min (5 steps) on 16 vCPUs (AMD EPYC), summing to 22 min."]}}